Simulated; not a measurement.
{"formula": "DyVO3", "space_group": "P2_1/c", "property": "refractive index and optical absorption", "method": {"name": "r²SCAN+U by independent particles, moved to HSE06's gap, without excitons, local fields, phonons or spin–orbit coupling", "program": "our DFT code", "known_error": "We have no test on magnets or with 4f electrons held in the core, and in our tests on 54 other crystals with direct gaps over 1.2 eV, it missed the refractive index measured below the gap by 3% on average."}, "notes": ["The onsets share the error of HSE06's gap. In our tests on seven magnetic oxides of Ti or V, HSE06's gap was 0.9 to 2.2 eV wider than the measured one.", "Coordinates of k are in the reciprocal axes of the conventional cell.", "The remaining notes are on the crystal's structure and ground state.", "Dy is calculated as trivalent, with its 4f electrons held in the core, so their moment and levels are left out. Its PAW file is pslibrary's, regenerated with an added f projector that was set by agreement with VASP.", "In our tests on oxides, the gap in r²SCAN with a U missed measured ones by 0.5 eV on average, and was about as often too wide as too narrow.", "r²SCAN+U can choose the wrong magnetic order, or give one to a crystal that really has none.", "With a U, an order of the d orbitals can distort a crystal far more than it really does."], "caution": "Some of these results are doubtful; see the notes after them.", "values": {"refractive_index_at_long_wavelengths": 2.15, "electronic_permittivity": 4.64, "refractive_index_at_589_nm": 2.24, "refractive_index_at_589_nm_by_polarisation": {"along b": 2.17, "at 3° from c": 2.19, "nearly perpendicular to the bc plane": 2.35}, "birefringence_at_long_wavelengths": 0.099, "birefringence_at_589_nm": 0.178, "abbe_number": 14, "onset_of_direct_absorption_at_1_per_μm_eV": 2.99, "onset_above_band_gap_eV": 0.2, "onset_of_direct_absorption_at_10_per_μm_eV": 3.08, "direct_absorption_at_589_nm_per_μm": 0, "efficiency_of_an_ideal_solar_cell_0.5_μm_thick_by_direct_absorption_percent": 4.1}, "structure": {"cell": {"a": 7.516, "b": 5.271, "c": 5.65, "beta": 90.08}, "sites": [["Dy", "4e", 0.2501, 0.0221, 0.4283], ["V", "2a", 0, 0, 0], ["V", "2b", 0.5, 0, 0], ["O", "4e", 0.0564, 0.1952, 0.6898], ["O", "4e", 0.2502, 0.6124, 0.5389], ["O", "4e", 0.4416, 0.1849, 0.7014]], "relaxed_in": "r²SCAN+U (U = 1 eV on V)", "starting_structure": "a calculated one from the Materials Project"}, "ground_state": {"method": "r²SCAN+U", "program": "our DFT code", "energy_above_hull_meV_per_atom": 0, "magnetic_order_without_4f_moments": "antiferromagnetic"}, "notes_on_the_results": {"notes": ["Every transition is moved up by 1.43 eV, which makes the least direct gap 2.80 eV, as in HSE06. That is also its band gap, to within 0.02 eV.", "The transition across r²SCAN+U's least direct gap, at the zone-boundary point k = (0, 0.5, 0.5), is forbidden or nearly so: its Kane energy 2|p|²/m is under 0.01 eV. No transition at that point up to 3.0 eV higher has a mean Kane energy of 1 eV.", "The polarisations' onsets lie close together: their spread, from where one reaches 1 per μm to where all do, is 0.06 eV.", "Up to 10 eV, the mean ε₂, smoothed by 0.1 eV, has peaks of 3.1 at 3.2 eV, 1.4 at 4.3 eV and 2.4 at 5.8 eV.", "The mean indices, the absorption, its onsets and the efficiency are from n and k averaged over the three principal polarisations, whose permittivities are the eigenvalues of the complex tensor. The electronic permittivity is the mean of those eigenvalues in the static limit, and so needn't be the mean index squared.", "Sunlight (AM1.5G) offers 3.2 mA/cm² above the band gap of 2.79 eV, of which a film 500 nm thick on a mirror, with no reflection at its front, absorbs 1.8. With only the radiative loss of a perfect absorber with that gap, a film's efficiency would be 4.1%. That is as uncertain as the absorption near the edge.", "The shift exceeds the gap that it corrects, so the strength of the absorption near the edge is uncertain. Where that absorption is strong, the index is uncertain too, even at long wavelengths. In a magnet one shift for all transitions is crude, and those within an ion's own shell, which colour many such crystals, are missing. The 4f electrons of Dy are held in the core, so every transition from or to them is missing, and the real crystal can absorb light below these onsets.", "The remaining notes are on the crystal's structure and ground state.", "The crystal's structure is within 0.1 Å of space group Pnma.", "The crystal's relaxation began in space group Pnma with 20 atoms in the primitive cell, and didn't keep that symmetry."]}, "run_times": {"this_property": ["Our DFT code, HSE06 single point with band energies, 2 runs (20 atoms, 32 k-points, bands at 1 k-point, spin-polarised): 13 to 16 min each on 16 vCPUs (Intel Xeon).", "Our DFT code, PBEsol+U single point, 2 runs (20 atoms, 12 k-points, spin-polarised): 10 to 25 s each on 16 vCPUs (Intel Xeon).", "Our DFT code, PBEsol+U search for the lowest filling of the orbitals (20 atoms, 12 k-points, spin-polarised, light settings): 38 s on 16 vCPUs (Intel Xeon).", "Our DFT code, r²SCAN+U single point with independent-particle optics, 2 runs (20 atoms, 160 k-points, spin-polarised): 1.7 min (1 k-point for the optics, 65 empty bands) and 42 min (93 empty bands, k·p interpolation between the k-points) on 16 vCPUs (Intel Xeon).", "Together these used 20 vCPU-hours."]}}